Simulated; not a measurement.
{"defect": "a dangling bond on Si, backed by two Si and one Ge", "passivant": "Sb in place of the Si", "place": "0.8 Å into the Si₀.₅Ge₀.₅ from interface 2, strained Si₀.₅Ge₀.₅(001) under SiO₂", "stack": "SiO₂ on strained Si₀.₅Ge₀.₅(001)", "series": ["one dangling bond's passivants (at H110, a dangling bond on Si, backed by two Si and one Ge) in a stack of SiO₂ on strained Si₀.₅Ge₀.₅(001), by the passivant", "Sb in place of the Si on the dangling bonds in a stack of SiO₂ on strained Si₀.₅Ge₀.₅(001)", "Sb in place of the X (X is the site's own atom), at the dangling bond that H110 leaves in a stack of SiO₂ on Si(001) (model 3), and in stacks of the same bonding, by the channel's share of Ge"], "model": "The clean cell has 208 atoms and is 10.9 × 10.9 Å in the plane. It repeats 18 Å of Si₀.₅Ge₀.₅ and 12 Å of amorphous SiO₂, with no vacuum. In the plane the Si₀.₅Ge₀.₅ has r²SCAN's lattice constant of Si (a = 5.444 Å). The alloy is ordered, but its atoms that bond to the film's anions are all Si, and so are those that bear H. Its band edges are those of a 16-atom cell, which in r²SCAN lay within 0.06 eV (about 10% of the gap) of the mean of six random 64-atom ones. The film is one small, fully bonded network of about 2.2 g/cm³, which stands in for the glass. The channel's atoms with one, two and three bonds to O number 2, 5 and 2 at interface 1, and 2, 5 and 0 at interface 2. The cell has the bonds of a model of SiO₂ on Si(001). That is one of 48 networks that were annealed by switching bonds under a model of springs, with six H atoms on chosen sorts of site. The learned potential PET-MAD relaxed the lowest, and r²SCAN chose among eight for a low energy, a clean gap, a small field in the channel and a usual density. The cell was aged until 47 anneals and pushes with PET-MAD proposed nothing that r²SCAN put 0.01 eV lower. r²SCAN then relaxed its atoms and its period. A real interface has many local structures, and this is only one. The disorder of so small a cell leaves a built-in field of about 0.5 V/nm in the film, in HSE06, which shifts its levels with depth.", "method": "Plane-wave PAW DFT in our DFT code, with waves that fade out about a cutoff of 510 eV and end at 561, the one k-point (¼, ¼, ¼) and 0.01 eV of Gaussian smearing. The meta-GGA r²SCAN and the screened hybrid HSE06 each relaxed all the atoms, at a fixed lattice. The learned potential PET-MAD, which knows no charge, relaxed 11 starts of the bare defect and 16 with the passivant, and proposed their forms. Rough neutral single points, and then the relaxed states' orbitals, suggested which charges could be stable with the Fermi level between about -1.6 and 2.5 eV on HSE06's scale below. No charge past ±4 was tried, nor past ±2 in a cell that differs from the clean one only by an O atom or an added H. r²SCAN relaxed the likeliest forms, and any that were built by rule, with the charge +1, 0 or −1 when bare and +2, +1, 0, −1 or −2 with the passivant. HSE06 relaxed the lowest of them, and further starts. Each charge's lowest state was then solved again with a free spin and a search for lower electronic states. A charge counts only if it stays at the defect, and its periodic images are removed by this study's own solution of Komsa and Pasquarello's model for layered dielectrics. The single points are only of the charges that HSE06 holds. So small a cell can't show a shallow level. A layer's band edges are calculated apart, in the same functional on a k-mesh, and lined up by the potential at its inner atoms. They are the bulk material's, and lack a thin layer's confinement, though a monolayer's are those of the lone sheet. A crystal's have r²SCAN's shift from spin–orbit coupling, which nothing else has, and a glass's lie in the tails of its bands. No energy has vibrations or temperature.", "known_errors": "Against 10 measured activation energies of H₂'s reaction with dangling bonds and of the H's loss, with zero-point terms, HSE06 was 0.35 eV off on average (16% of their size). That missed our marks, but beat predicting no change between like cases. The others' mean misses were: HISS 0.36 eV (17%), r²SCAN 0.39 eV (18%). At the Si and Ge of a channel, its barriers counted from H₂ in the gas were on average 0.33 eV too low (21%), and its energies to free an H atom 0.48 eV too high (18%). Some of the measured barriers count from H₂ dissolved in the oxide, which could move that first error by 0.1 eV (6%) either way. Those are all in Si, SiGe, SiC or SiO₂, and no other material's, passivant's or step's energy was checked. r²SCAN's anharmonic X–H stretches were on average 2.6% from 12 measured ones, some of them on free surfaces. That failed our check, as it did no better between like cases than predicting no change. Against 10 measured levels of dangling bonds at Si and SiC under SiO₂, HSE06 was 0.58 eV off on average (28% of the gap). That failed our check, as it did no better between like cases than predicting no change. On Si its +1/0 levels were on average 0.31 eV too low (28%), and its 0/−1 levels 0.13 eV too high (12%). On SiC those of a C adatom over a second-layer C, which may not be the measured centre, were 2.01 eV too high (62%). Against 46 measured levels of main-group defects in bulk crystals, placed in the middle of such stacks' channels, HSE06 gave a value for 43, and was 0.13 eV off on average (7% of the gap). That missed our marks, but beat predicting no change between like cases. Against 24 measured levels of transition metals placed likewise, HSE06 was 0.18 eV off on average (13% of the gap). That passed our check. Against 9 measured levels in insulators, which are less surely assigned, HSE06 gave a value for 7, and was 0.54 eV off on average (8% of the insulator's calculated gap), mostly too low. That missed our marks, but beat predicting no change between like cases. Against 36 measured valence offsets at insulators, HSE06 was 0.73 eV off on average (36% of their size), mostly too low. That missed our marks, but beat predicting no change between like cases. HSE06's isotropic hyperfine couplings were a median of 22% from 9 measured ones. That missed our marks, but beat predicting no change between like cases. This stack's HSE06 barrier for electrons from Si₀.₅Ge₀.₅ into amorphous SiO₂, as a mean over its interfaces, is 0.70 eV (23%) under one laboratory's measurement. A 4×4 k-mesh moved r²SCAN's formation energies of seven defects by up to 0.03 eV (about 1%) in a stack on Si that is 12 Å wide, and a Si vacancy's by 0.18 eV (about 5%) in one of 11 Å. The search for forms had one round unless the method says two, and it can miss a lower one, above all in a glass. After one round, a harder search put some charge over 0.1 eV lower in r²SCAN in 18 of 70 random defects, by 0.55 eV on average (19% of those formation energies) and up to 1.3. After two, a third round did so in 8 of 50 others, by 0.47 eV on average (23% of those formation energies) and up to 1.0. A state with fewer than two unpaired electrons had our DFT code's light search for lower electronic states, and its standard one lowered none of 180 such states. In 139 defects, VASP's r²SCAN levels on the same structures differed by 0.02 eV on average (0.8% of the first layer's HSE06 gap). In 73 cases drawn at random, a wider search from another seed found a passivated form over 0.1 eV lower in r²SCAN for 21, by up to 3.44 eV (74% of its binding energy). In 69 cases, VASP's r²SCAN binding energy on the same structures differed by 0.03 eV on average (0.5%).", "notes": ["Bare: At a level outside the gap of Si₀.₅Ge₀.₅, one of the two charges would in time give its carrier to those bands. It stays at the defect here, since this thin cell's gap is wider or its own atoms hold it.", "With the passivant: Other charges were tried only in r²SCAN, which gave none that HSE06 took up. This cell can't show a shallow level."], "conventions": "Edges, levels and orbitals count from each functional's own valence edge of Si₀.₅Ge₀.₅, where that layer comes nearest to the bare defect. A built-in field makes that edge vary with depth, which moves any energy that changes the charge. A binding energy is what it takes to remove the passivant, and a reaction energy is negative where passivation gives energy off. A solid element has its r²SCAN structure, a dense k-mesh, and no spin unless it's Cr, Mn, Fe, Co or Ni. An energy at an edge or at mid-gap has the Fermi level there in Si₀.₅Ge₀.₅, and each defect in its lowest held charge. Atoms keep their numbers in the clean stack, added ones follow those, and z runs across the layers. Each near atom is at its periodic image nearest the defect, so a bond may cross the cell's edge. An IAO charge is an atom's charge in our DFT code's intrinsic atomic orbitals.", "band_edges_eV": {"HSE06": {"Si₀.₅Ge₀.₅": {"valence": 0.0, "conduction": 0.74}, "amorphous SiO₂": {"valence": -4.68, "conduction": 2.8}}, "HISS": {"Si₀.₅Ge₀.₅": {"valence": 0.0, "conduction": 0.98}, "amorphous SiO₂": {"valence": -5.21, "conduction": 3.33}}, "TASK": {"Si₀.₅Ge₀.₅": {"valence": 0.0, "conduction": 0.72}, "amorphous SiO₂": {"valence": -4.43, "conduction": 4.07}}, "r²SCAN": {"Si₀.₅Ge₀.₅": {"valence": 0.0, "conduction": 0.42}, "amorphous SiO₂": {"valence": -4.05, "conduction": 2.32}}, "G₀W₀ from HSE06, in the bulk crystal, on HSE06's scale, with no like correction to the defect's levels": {"known_error": "G₀W₀'s edges aren't shown to be better than the hybrids'. It has no vertex terms or vibrations, its gap of Si is 1.41 eV, or 26% over the 1.12 measured at room temperature, and a start from r²SCAN made seven crystals' gaps 6 to 15% narrower.", "Si₀.₅Ge₀.₅": {"valence": -0.55, "conduction": 0.43}}}, "reaction_energy_at_mid-gap_eV": {"exchanging atoms with rhombohedral Sb and Si": {"HSE06": -1.06, "HISS": -1.15, "r²SCAN": -1.03}}, "effect on the gap of Si₀.₅Ge₀.₅": {"bare, it has a deep level in the gap; with the passivant, it is neutral across the gap": ["HSE06", "HISS", "r²SCAN"]}, "lowest_held_charges_as_the_Fermi_level_rises_through_that_gap": {"bare": {"HSE06": ["0", "−1"], "HISS": ["0", "−1"], "TASK": ["0", "−1"], "r²SCAN": ["0", "−1"]}, "passivated": {"HSE06": ["0"], "HISS": ["0"], "r²SCAN": ["0"]}}, "charge_transition_levels_eV": {"bare": {"+1/0": {"HSE06": -0.44, "HISS": -0.41, "TASK": -0.66}, "0/−1": {"HSE06": 0.41, "HISS": 0.72, "TASK": 0.32, "r²SCAN": 0.2}}, "passivated": "No deep level was found."}, "agreement_of_the_functionals": {"all_give_the_reaction_with_the_elements_one_sign": true, "all_give_one_effect_on_the_gap": true}, "bare_at_mid-gap_in_HSE06": [{"charge": "0", "net_spin_moment_mu_B": 1, "atoms": [{"atom": "Si7", "bonds_angstrom": {"Si16": 2.35, "Ge15": 2.381, "Si8": 2.4}, "bond_angles_degrees": [106.2, 108.3, 111.8], "iao_charge": 0.01, "iao_charge_in_the_clean_stack": 0.12}], "largest_move_of_a_host_atom_angstrom": {"within 5 Å": 0.1, "beyond": 0.06}, "hirshfeld_spins": {"Si7": 0.57}, "hyperfine_couplings_MHz": [{"atom": "Si7", "isotope": "Si-29", "isotropic": -310.5, "principal_values": [-448.6, -242.9, -239.9]}, {"atom": "Si23", "isotope": "Si-29", "isotropic": -38.9, "principal_values": [-44.3, -36.7, -35.7]}, {"atom": "Si8", "isotope": "Si-29", "isotropic": -22.0, "principal_values": [-33.9, -17.1, -15.1]}, {"atom": "Ge24", "isotope": "Ge-73", "isotropic": -19.0, "principal_values": [-21.0, -18.4, -17.7]}], "localised_orbitals": [{"eV": 0.74, "spin": "down", "filling": 0.0, "share_on_the_near_atoms": 0.71, "largest_shares": {"Si7": 0.38, "Si8": 0.07}}], "included_correction_for_periodic_images_eV": 0.0}], "passivated_in_HSE06": [{"charge": "0", "net_spin_moment_mu_B": 0, "atoms": [{"atom": "Sb209", "bonds_angstrom": {"Si16": 2.608, "Si8": 2.613, "Ge15": 2.632}, "bond_angles_degrees": [95.3, 96.5, 99.9], "iao_charge": 0.11}], "new_bonds_angstrom": {"Si8–Sb209": 2.61, "Ge15–Sb209": 2.63, "Si16–Sb209": 2.61}, "largest_move_of_a_host_atom_angstrom": {"within 5 Å": 0.1, "beyond": 0.17}, "included_correction_for_periodic_images_eV": 0.0, "near_atoms_angstrom": {"Sb209": [0.0, 0.0, 0.0], "Si16": [0.89, -1.78, 1.68], "Si8": [1.76, 1.89, 0.38], "Ge15": [-1.83, 0.97, 1.62], "O175": [-2.24, -2.05, -0.72], "O186": [-0.37, -2.08, -2.58], "O185": [2.0, 2.4, -1.18], "Si128": [-1.96, -1.98, -2.32], "O146": [2.21, -1.39, -2.69], "Ge24": [2.29, -0.47, 3.07], "Si23": [-0.54, 2.28, 3.12], "O167": [-2.57, -0.6, -2.89], "Si6": [2.01, -3.48, 0.51], "Si14": [0.84, 3.56, 1.75], "Ge11": [3.61, 0.96, 1.61], "Si4": [-3.5, 2.06, 0.28], "O161": [-2.87, 2.8, -1.04]}}], "charges_tried_and_not_held_with_the_passivant": {"r²SCAN": {"+2": "a hole lay in the stack's own filled states, wholly or in part", "+1": "a hole lay in the stack's own filled states, wholly or in part", "−1": "an electron lay in the stack's own empty states, wholly or in part", "−2": "an electron lay in the stack's own empty states, wholly or in part"}}, "run_times": ["r²SCAN relaxation in our DFT code, 9 runs (207 to 208 atoms): 57 to 221 s each on 16 vCPUs (AMD EPYC).", "search of the defect's forms with the learned potential PET-MAD, 2 runs (207 atoms): 149 to 177 s each on 16 vCPUs (AMD EPYC, Intel Xeon).", "r²SCAN single point with a search for lower states in our DFT code, 6 runs (207 to 208 atoms): 113 to 323 s each on 16 vCPUs (AMD EPYC).", "r²SCAN rough single points on the proposed forms in our DFT code, 3 runs (207 atoms): 33 to 103 s each on 16 vCPUs (AMD EPYC, AMD EPYC 9755).", "HSE06 relaxation in our DFT code (208 atoms): 292 s on 16 vCPUs (AMD EPYC).", "HSE06 single point with a search for lower states in our DFT code, 3 runs (207 to 208 atoms): 31 to 39 s each on one H200.", "HSE06 relaxation in our DFT code (207 atoms): 25 s on one H200.", "HSE06 relaxation in our DFT code, 3 runs (207 atoms): 15 to 22 s each on one H100.", "HSE06 single point with a search for lower states in our DFT code, 2 runs (207 atoms): 34 to 37 s each on one H100.", "HISS single point with a search for lower states in our DFT code, 4 runs (207 to 208 atoms): 48 to 64 s each on one H100.", "HISS single point with a search for lower states in our DFT code (207 atoms): 49 s on one H200.", "TASK single point with a search for lower states in our DFT code, 4 runs (207 to 208 atoms): 99 to 520 s each on 16 vCPUs (AMD EPYC).", "r²SCAN relaxation in our DFT code, 8 runs (207 atoms): 11 to 24 s each on one H100.", "r²SCAN single point with a search for lower states in our DFT code (207 atoms): 11 s on one H100."]}